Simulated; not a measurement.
{"formula": "C14H12Cl2N2O", "space_group": "P-1", "property": "Bader charges", "method": {"name": "r²SCAN+rVV10, with Bader's analysis of the density", "program": "our DFT code", "known_error": "In our tests on over 100 crystals, our DFT code's and VASP's mean charges of an element differed by 0.01 e in the median, and by about 0.3 e at most, in perchlorates, where our DFT code's match a calculation with all the electrons."}, "notes": ["Sites are numbered by element in the order of the structure's list, and are given only where an element's atoms differ by 0.05 e or more.", "A Bader charge is not an oxidation state: in a salt it's usually smaller, and in an alloy it also counts how the atoms share the space.", "Our own script averages the atoms' charges, and gives any maximum of the density on a bond between two like atoms of a non-metal or metalloid to those atoms.", "The remaining notes are on the crystal's structure and ground state.", "In a crystal of molecules, the gap in r²SCAN+rVV10 was typically 35 to 45% narrower than by G₀W₀ in our tests."], "structure": {"cell": {"a": 7.856, "b": 8.613, "c": 11.106, "alpha": 97.51, "beta": 105.1, "gamma": 112.99}, "sites": [["C", "2i", 0.0484, 0.3792, 0.2189], ["C", "2i", 0.044, 0.2658, 0.6336], ["C", "2i", 0.0588, 0.3251, 0.4285], ["C", "2i", 0.1206, 0.8298, 0.6381], ["C", "2i", 0.13, 0.8879, 0.4335], ["C", "2i", 0.1306, 0.7765, 0.8373], ["C", "2i", 0.1412, 0.4264, 0.3496], ["C", "2i", 0.1375, 0.3688, 0.5642], ["C", "2i", 0.1858, 0.151, 0.9425], ["C", "2i", 0.2116, 0.9371, 0.5655], ["C", "2i", 0.2355, 0.8225, 0.9767], ["C", "2i", 0.2633, 0.6903, 0.034], ["C", "2i", 0.3306, 0.9875, 0.0626], ["C", "2i", 0.4463, 0.2936, 0.1566], ["H", "2i", 0.0472, 0.0326, 0.9041], ["H", "2i", 0.1084, 0.4559, 0.1574], ["H", "2i", 0.0999, 0.3041, 0.7382], ["H", "2i", 0.1605, 0.2629, 0.9733], ["H", "2i", 0.2489, 0.1693, 0.8656], ["H", "2i", 0.2721, 0.4873, 0.6138], ["H", "2i", 0.347, 0.0548, 0.6161], ["H", "2i", 0.352, 0.7392, 0.1388], ["H", "2i", 0.3574, 0.3442, 0.194], ["H", "2i", 0.4305, -0.0012, 0.1552], ["H", "2i", 0.4587, 0.6073, 0.8795], ["H", "2i", 0.5377, 0.2641, 0.2332], ["O", "2i", 0.2026, 0.5353, 0.979], ["N", "2i", 0.2118, 0.878, 0.7679], ["N", "2i", 0.3186, 0.1345, 0.0529], ["Cl", "2i", 0.247, 1.0177, 0.3449], ["Cl", "2i", 0.3621, 0.6137, 0.4197]], "relaxed_in": "r²SCAN+rVV10", "starting_structure": "a measured one from the Crystallography Open Database"}, "values": {"mean_charges_e": {"C": 0.24, "H": 0.07, "O": -1.22, "N": -1.29, "Cl": -0.25}, "charges_of_unlike_sites_e": {"C1": 0.02, "C2": 0.01, "C3": 0.02, "C4": 0.54, "C5": 0.04, "C6": 0.62, "C7": 0.03, "C8": -0.01, "C9": 0.31, "C10": 0.03, "C11": -0.02, "C12": 0.96, "C13": 0.55, "C14": 0.32, "H1": 0.05, "H2": 0.13, "H3": 0.1, "H4": 0.1, "H5": 0.06, "H6": 0.07, "H7": 0.09, "H8": 0.01, "H9": 0.05, "H10": 0.11, "H11": 0.07, "H12": 0.05}, "mean_basin_volumes_Å3": {"C": 9.6, "H": 6.3, "O": 18.1, "N": 12.8, "Cl": 30.7}}, "ground_state": {"method": "r²SCAN+rVV10", "program": "our DFT code", "energy_above_hull_meV_per_atom": 305, "magnetic_order": "none"}, "notes_on_the_results": {"notes": ["The basins leave out 2% of the cell, where the density is under 0.001 electrons per bohr³.", "The remaining notes are on the crystal's structure and ground state.", "Its volume ends 6% smaller than in the measured structure from which it began. The calculation leaves out thermal and zero-point expansion."]}, "run_times": {"this_property": ["Our DFT code, r²SCAN+rVV10 single point with Bader charges (62 atoms, 75 k-points): 35 s on 16 vCPUs (AMD EPYC)."]}}